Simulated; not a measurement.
{"formula": "MgIn3Sn4", "space_group": "P4/mmm", "property": "electric field gradients and quadrupole couplings", "method": {"name": "r²SCAN", "program": "dft", "known_error": "In our tests on 74 crystals, 83 quadrupole couplings of various elements lay typically 10% from the measured ones, and within 25% four times in five, though small ones can be far off."}, "notes": ["The gradients are for atoms at rest. Vzz is the tensor's principal value of largest size. A coupling is the size of eQVzz/h, for the isotope's tabulated quadrupole moment Q (Stone, IAEA, INDC(NDS)-0833, 2021). A site's number counts its element's sites in the structure's order.", "Spin–orbit coupling is left out, which can move the gradients at and beside In and Sn. In our tests it moved some heavy elements' by next to nothing, and Bi's in Bi₂Se₃ by over half.", "The remaining notes are on the crystal's structure and ground state.", "r²SCAN puts grey tin, the reference for Sn, about 0.1 eV per atom too far below white tin, the metal (against the real difference in Mehl et al., arXiv:2010.07168). So a metal's formation energy can be about 0.1 eV too high for each Sn atom, as our fit to measured intermetallics also finds, with a wide scatter. That changes its energy above the hull only where elemental Sn is a competing phase."], "caution": "Some of these results are doubtful; see the notes after them.", "structure": {"cell": {"a": 3.43, "c": 17.693}, "sites": [["Mg", "1a", 0, 0, 0], ["In", "1b", 0, 0, 0.5], ["In", "2g", 0, 0, 0.2441], ["Sn", "2h", 0.5, 0.5, 0.1138], ["Sn", "2h", 0.5, 0.5, 0.3728]], "relaxed_in": "r²SCAN", "starting_structure": "a calculated one from the Alexandria database"}, "values": {"sites": {"Mg": {"Vzz_1e21_V_per_m2": -0.01}, "In1": {"Vzz_1e21_V_per_m2": -2.75, "asymmetry": 0.0, "Vzz_axis": "along c", "isotope": "115In", "quadrupole_coupling_size_MHz": 51.4, "highest_NQR_line_MHz": 8.56}, "In2": {"Vzz_1e21_V_per_m2": -1.9, "asymmetry": 0.0, "Vzz_axis": "along c", "isotope": "115In", "quadrupole_coupling_size_MHz": 35.5, "highest_NQR_line_MHz": 5.92}, "Sn1": {"Vzz_1e21_V_per_m2": -4.26, "asymmetry": 0.0}, "Sn2": {"Vzz_1e21_V_per_m2": -2.95, "asymmetry": 0.0}}}, "ground_state": {"method": "r²SCAN", "program": "dft", "energy_above_hull_meV_per_atom": 119, "magnetic_order": "none"}, "notes_on_the_results": {"notes": ["At In1, a coarser mesh of k-points changes the gradient by 7%.", "By Löwdin's projections, In1's p orbital along the axis of Vzz holds 0.58 electrons, and the two across it 0.55 each on average; In2's p orbital along the axis of Vzz holds 0.56 electrons, and the two across it 0.53 each on average. These counts move charge from anions to cations, so they compare only between sites with like neighbours, and to about 0.03 electron. In our tests an imbalance of under 0.2 electron followed the gradient poorly.", "At Mg, Sn1 and Sn2, a coarser mesh of k-points may change the gradient by up to a quarter, or by 0.04 × 10²¹ V/m² where it is small.", "At Mg the asymmetry comes out as 0.00, and 25Mg's coupling and highest NQR line as 0.071 and 0.021 MHz. Only Vzz is given as a value, and it shows only that the gradient is near zero, since in a metal so small a one may be mostly the k-mesh's noise."]}, "run_times": {"this_property": ["r²SCAN single point with electric field gradients (8 atoms, 1,944 k-points): 14 s on 16 vCPUs (AMD EPYC).", "r²SCAN single point with electric field gradients (8 atoms, 900 k-points): 24 s on 4 vCPUs (AMD EPYC).", "r²SCAN single point (8 atoms, 484 k-points): 40 s on 4 vCPUs (AMD EPYC).", "Together these used 8.0 vCPU-minutes."]}}